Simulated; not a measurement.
{"formula": "K2PdCl6", "space_group": "Fm-3m", "property": "phonon spectrum", "method": {"name": "harmonic phonons by finite displacements in r²SCAN", "program": "Our DFT code for the forces and phonopy 4.13 for the interpolation, with our own scripts for the force constants and sums", "known_error": "In our tests of r²SCAN, 11 of 136 crystals with a measured structure had an imaginary mode, and in 7 crystals whose lowest mode was at 20i to 73i cm⁻¹, VASP's lay within 9 cm⁻¹ of it."}, "notes": ["The force constants are from frozen waves at 6 distinct wavevectors, on a superlattice that is at least 19 Å across.", "The LO–TO splitting is from Born charges and ε∞ found by perturbation theory in our DFT code with r²SCAN.", "The optical frequencies at Γ are without the shift of the longitudinal modes.", "The zone's boundary is listed only where a wave doubles the cell.", "The dispersion's lines are in the reciprocal axes of the conventional cell, and run from Γ up to the wave that doubles the primitive cell. A point with * is interpolated, which is least sure for the lowest branches, and can make a real mode imaginary. At ζ = 0 the longitudinal modes have their shift for that direction.", "A negative frequency is an imaginary one.", "The remaining notes are on the crystal's structure and ground state.", "In our tests on compounds of Rh, Ir, Pd, Pt or Au with oxygen or a halogen, the gap in r²SCAN was typically 30 to 50% narrower than HSE06's, which may itself be too wide."], "caution": "Some of these results are doubtful; see the notes after them.", "values": {"has_imaginary_modes": true, "most_imaginary_frequency_cm-1": -13, "most_imaginary_at": "Γ", "highest_frequency_cm-1": 357, "optical_frequencies_at_gamma_cm-1": [-13, -13, -13, 74, 74, 74, 75, 75, 75, 133, 133, 133, 162, 162, 162, 186, 186, 186, 287, 287, 321, 344, 344, 344], "highest_longitudinal_frequency_at_gamma_cm-1": 355, "frequencies_at_zone_boundary_cm-1": {"X": [-8, 51, 51, 55, 55, 67, 72, 77, 77, 82, 82, 109, 134, 136, 136, 148, 148, 165, 183, 183, 184, 288, 296, 315, 335, 339, 339], "L": [33, 33, 43, 43, 44, 72, 76, 76, 76, 76, 80, 94, 126, 139, 139, 155, 155, 159, 180, 180, 192, 291, 291, 316, 332, 332, 357]}, "dispersion_cm-1": {"(ζ, 0, 0)": {"ζ = 0": [-13, -13, -13, 0, 0, 0, 74, 74, 75, 75, 75, 104, 133, 133, 133, 162, 162, 162, 186, 186, 186, 287, 287, 321, 344, 344, 355], "ζ = 1/2": [-11, 32, 32, 42, 42, 49, 71, 74, 74, 79, 79, 107, 134, 134, 134, 157, 157, 164, 185, 185, 185, 288, 291, 318, 342, 342, 347], "ζ = 1": [-8, 51, 51, 55, 55, 67, 72, 77, 77, 82, 82, 109, 134, 136, 136, 148, 148, 165, 183, 183, 184, 288, 296, 315, 335, 339, 339]}, "(ζ, ζ, 0)": {"ζ = 0": [-13, -13, -13, 0, 0, 0, 74, 74, 75, 75, 75, 104, 133, 133, 133, 162, 162, 162, 186, 186, 186, 287, 287, 321, 344, 344, 355], "ζ = 1/2": [34, 41, 42, 45, 46, 61, 72, 73, 77, 80, 82, 98, 130, 133, 139, 157, 157, 158, 180, 184, 188, 290, 291, 316, 332, 340, 351], "ζ = 1": [-8, 51, 51, 55, 55, 67, 72, 77, 77, 82, 82, 109, 134, 136, 136, 148, 148, 165, 183, 183, 184, 288, 296, 315, 335, 339, 339]}, "(ζ, ζ, ζ)": {"ζ = 0": [-13, -13, -13, 0, 0, 0, 74, 74, 75, 75, 75, 104, 133, 133, 133, 162, 162, 162, 186, 186, 186, 287, 287, 321, 344, 344, 355], "ζ = 1/4*": [24, 24, 28, 29, 29, 46, 75, 75, 76, 76, 78, 101, 130, 135, 135, 159, 159, 161, 183, 183, 189, 289, 289, 319, 339, 339, 356], "ζ = 1/2": [33, 33, 43, 43, 44, 72, 76, 76, 76, 76, 80, 94, 126, 139, 139, 155, 155, 159, 180, 180, 192, 291, 291, 316, 332, 332, 357]}}, "density_of_states": {"bin_width_cm-1": 20, "percent_of_modes": [1, 7, 11, 17, 5, 2, 11, 9, 3, 11, 0, 0, 0, 0, 7, 4, 7, 5], "percent_imaginary": 0.2}, "mean_frequency_cm-1": null, "zero_point_energy_meV_per_atom": null, "vibrational_entropy_J_per_K_mol_atoms": null, "isochoric_heat_capacity_J_per_K_mol_atoms": null}, "structure": {"cell": {"a": 9.758}, "sites": [["K", "8c", 0.25, 0.25, 0.25], ["Pd", "4a", 0, 0, 0], ["Cl", "24e", 0.2385, 0, 0]], "relaxed_in": "r²SCAN", "starting_structure": "a measured one from the Crystallography Open Database"}, "ground_state": {"method": "r²SCAN", "program": "our DFT code", "energy_above_hull_meV_per_atom": 0, "magnetic_order": "none"}, "notes_on_the_results": {"notes": ["There are imaginary modes at 3 of the 6 wavevectors that were calculated. The lowest calculated mode is 13i cm⁻¹ at Γ. It has 100% of its kinetic energy on Cl. Cl moves furthest. So the crystal would probably distort at 0 K, unless zero-point motion prevents it. Heat can make such a structure stable, which harmonic phonons can't show.", "The sums over the modes don't count as values, since they need every mode to be real. With every imaginary mode, which is 0.2% of all, taken as a real one of the same size, the sums over the zone give a mean frequency of 151 cm⁻¹, a zero-point energy of 28.2 meV per atom, and at 298 K an entropy of 40.0 and a heat capacity of 23.5 J/(K·mol of atoms). The lowest gap in the spectrum runs from 109 to 126 cm⁻¹."]}, "run_times": {"this_property": ["Our DFT code, r²SCAN single point, 5 runs (9 atoms, 128 k-points): 10 to 29 s each on 4 vCPUs (AMD EPYC), summing to 2.0 min.", "Our DFT code, r²SCAN single point, 18 runs: from 14 s (18 atoms, 64 k-points) to 41 s (36 atoms, 32 k-points) on 16 vCPUs (AMD EPYC), summing to 8.3 min.", "Our DFT code, r²SCAN DFPT permittivity and Born charges with their ground state (9 atoms, 5×5×5 k-mesh, further k-points of its own for the field's response): 10 s on 16 vCPUs (AMD EPYC).", "phonopy, phonon spectrum and thermal properties from given force constants (9 atoms): 3 s on 4 vCPUs (AMD EPYC).", "phonopy, phonon density of states from given force constants (9 atoms): 3 s on 4 vCPUs (AMD EPYC).", "phonopy, phonon dispersion from given force constants (9 atoms): 2 s on 4 vCPUs (AMD EPYC).", "Together these used 2.4 vCPU-hours."]}}